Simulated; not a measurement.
{"formula": "GaAlAs2", "space_group": "R3m", "property": "point defect", "of": {"defect": "interstitial H"}, "method": {"name": "DD-RSH-CAM supercell at one k-point, with the atoms held where r²SCAN left them after a search in PBEsol, and corrected for its size", "program": "VASP 6.6.1, with our DFT code for the band gap and the permittivities, and pydefect 0.10.1 for the correction", "known_error": "Hydrogen's levels were 0.13 eV from measured ones on average in eight semiconductors."}, "notes": ["Charges from +1 to −1 were calculated, in a supercell of 48 atoms whose images lie 10.6 Å apart. There, at one mean-value k-point, away from Γ, VASP relaxed twelve defect structures with PBEsol, and then, with r²SCAN, the best at each charge that the defect held. A relaxation stops, often at its first step in the second functional, once it is predicted to gain under 4 meV more in the first or 8 meV in the second, and that gain is counted. One that runs out of steps may have up to 50 meV left. The size correction (after Kumagai and Oba) uses a static permittivity of 11.7 to 11.8 by axis.", "Only its likeliest places were calculated, so a lower one may have been missed. Only the nearest neighbours are listed, so longer bonds may be left out.", "The remaining notes are on the crystal's structure and ground state.", "The gap in r²SCAN is typically 20 to 30% too narrow, by our tests."], "structure": {"cell": {"a": 4.012, "c": 19.652}, "sites": [["Ga", "3a", 0, 0, 0], ["Al", "3a", 0, 0, 0.4995], ["As", "3a", 0, 0, 0.125], ["As", "3a", 0, 0, 0.6247]], "relaxed_in": "r²SCAN", "starting_structure": "a calculated one from the Materials Project"}, "values": {"host_band_gap_eV": 1.92, "stable_charges": [1, -1], "transition_levels": [{"charges": "+1/-1", "above_valence_band_eV": 0.97, "below_conduction_band_eV": 0.96}]}, "ground_state": {"method": "r²SCAN", "program": "our DFT code", "energy_above_hull_meV_per_atom": 3, "magnetic_order": "none"}, "notes_on_the_results": {"notes": ["VASP then ran DD-RSH-CAM on three of the defect's structures and on the perfect cell, with the atoms held. Those are the states that were stable in r²SCAN or might become so, and the hybrid hasn't tested any other charge. The valence-band top is the perfect cell's highest level, moved by r²SCAN's step from its k-point to the true top, and the gap of 1.9 eV is DD-RSH-CAM's by our DFT code. DD-RSH-CAM's share of exact exchange falls from 100% at short range to 10% at long range, which is the inverse of the crystal's electronic permittivity, and is half way between at 0.4 Å.", "As the Fermi level rises through the gap, the defect's charge goes from +1 to −1. (+1/−1) lies 0.97 eV above the valence-band top and 0.96 eV below the conduction-band bottom. It takes more than one electron at once (negative U), and there the charge 0 lies 0.85 eV higher.", "Counting from the valence-band top, the study from r²SCAN's energies, in HSE06's gap of 1.7 eV, has (+1/−1) at 0.82 eV. That puts (+1/−1) 0.90 eV below HSE06's conduction-band bottom.", "At a charge of +1, it has 1 As at 1.51 Å and 1 Al at 1.83 Å. At a charge of −1, it has 3 Al at 1.89 to 2.20 Å."]}, "run_times": {"this_property": ["Our DFT code, r²SCAN DFPT permittivity and Born charges with their ground state (4 atoms, 256 k-points, 864-point k-mesh for the density and further k-points of its own for the field's response): 1.7 min on 4 vCPUs (Intel Xeon Platinum 8259CL).", "Our DFT code, RPA@r²SCAN dielectric matrix at one q-point with its ground state (4 atoms, 4 k-points, 820 empty bands, 150 eV screening cutoff): 8 s on 4 vCPUs (AMD EPYC).", "Our DFT code, DD-RSH-CAM single point (4 atoms, 196 k-points): 24 s on 16 vCPUs (AMD EPYC).", "Our DFT code, DD-RSH-CAM's screened stand-in single point with band energies (4 atoms, 196 k-points, bands at 1 k-point): 35 s on 16 vCPUs (AMD EPYC).", "Our DFT code, r²SCAN single point (4 atoms, 108 k-points): 4 s on 4 vCPUs (AMD EPYC).", "Our DFT code, HSE06 single point with band energies (4 atoms, 196 k-points, bands at 1 k-point): 27 s on 16 vCPUs (AMD EPYC).", "Our DFT code, r²SCAN single point with band energies (4 atoms, 196 k-points, bands at 4 k-points): 8 s on 4 vCPUs (AMD EPYC).", "Our DFT code, r²SCAN DFPT Γ-point phonons, permittivity and Born charges with their ground state (4 atoms, 256 k-points, 864-point k-mesh for the density and further k-points of its own for the field's response): 47 s on 4 vCPUs (AMD EPYC 9R45).", "pydefect, finite-size charge corrections, 14 runs: 2 to 3 s each on 4 vCPUs (AMD EPYC), summing to 33 s.", "Its runs, timed or not, include those on the perfect crystal, and the semilocal search for the defect's structures."]}}